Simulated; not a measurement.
{"formula": "TaCu5Au4", "space_group": "P4/mmm", "property": "plasma frequency and Fermi velocity", "method": {"name": "r²SCAN", "program": "The DFT code and BoltzTraP2 26.3.1", "known_error": "In our tests on 28 metals, its plasma frequencies missed the measured ones by 13% in the median and were mostly too high, most of all in the magnets Fe and FeSn, at 1.7 and 2.6 times the measured."}, "notes": ["BoltzTraP2 interpolated the bands from 891 irreducible k-points. The sums over the Fermi surface are at 300 K, without spin–orbit coupling. The plasma frequency is Drude's, unscreened. All electrons are taken to have one mean free path λ, which isn't calculated. Correlations that make electrons heavier are left out."], "structure": {"cell": {"a": 3.166, "c": 14.482}, "sites": [["Ta", "1a", 0, 0, 0], ["Cu", "1d", 0.5, 0.5, 0.5], ["Cu", "2h", 0.5, 0.5, 0.1022], ["Cu", "2h", 0.5, 0.5, 0.3011], ["Au", "2g", 0, 0, 0.1997], ["Au", "2g", 0, 0, 0.4001]], "relaxed_in": "r²SCAN", "starting_structure": "a calculated one from the Alexandria database"}, "values": {"plasma_frequency_eV": 5.01, "rms_fermi_velocity_1e5_m_per_s": 6.26, "resistivity_times_mean_free_path_1e-16_ohm_m2": 12.8, "lowest_plasma_frequency_eV": 3.17, "highest_plasma_frequency_eV": 5.71, "resistivity_times_mean_free_path_along_best_axis_1e-16_ohm_m2": 9.79, "resistivity_times_mean_free_path_along_worst_axis_1e-16_ohm_m2": 33.2}, "ground_state": {"method": "r²SCAN", "program": "dft", "energy_above_hull_meV_per_atom": 61, "magnetic_order": "none"}, "notes_on_the_results": {"notes": ["The plasma frequency is 5.71 eV in the ab plane and 3.17 along c, with a root mean square of 5.01. On their own k-mesh, these sums have 0.36 states per eV and atom at the Fermi level.", "The resistivity times λ is 9.79 × 10⁻¹⁶ Ω m² in the ab plane and 33.2 along c, with a harmonic mean of 12.8."]}, "run_times": {"this_property": ["r²SCAN single point with band energies (10 atoms, 324 k-points, bands at 63 k-points): 48 s on 4 vCPUs (Intel Xeon).", "r²SCAN single point with band energies, 7 runs (10 atoms, 324 k-points): from 13 s (bands at 366 k-points) to 44 s (bands at 320 k-points) on 16 vCPUs, summing to 3.2 min.", "BoltzTraP2, band interpolation and Boltzmann transport, 4 runs (10 atoms, 9 bands): from 8 s (63 irreducible k-points) to 15 s (891 irreducible k-points) on 4 vCPUs (AMD EPYC), summing to 45 s.", "Together these used 57 vCPU-minutes."]}}